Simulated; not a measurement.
{"formula": "VMn2As", "space_group": "Fm-3m", "property": "plasma frequency and Fermi velocity", "method": {"name": "r²SCAN", "program": "The DFT code and BoltzTraP2 26.3.1", "known_error": "In our tests on 28 metals, its plasma frequencies missed the measured ones by 13% in the median and were mostly too high, most of all in the magnets Fe and FeSn, at 1.7 and 2.6 times the measured."}, "notes": ["BoltzTraP2 interpolated the bands from 286 irreducible k-points. The sums over the Fermi surface are at 300 K, without spin–orbit coupling. The plasma frequency is Drude's, unscreened. All electrons are taken to have one mean free path λ, which isn't calculated. Correlations that make electrons heavier are left out.", "These are the figures of the magnetic order that is given, and can change much with that order.", "The remaining notes are on the crystal's structure and ground state.", "r²SCAN can give a metal moments that are too large, or that the real one lacks, and can choose the wrong order.", "r²SCAN's large moments on Mn made several metals' volumes over 5% too large in our tests."], "values": {"plasma_frequency_eV": 3.66, "rms_fermi_velocity_1e5_m_per_s": 2.87, "resistivity_times_mean_free_path_1e-16_ohm_m2": 12.5, "spin_polarisation_of_current_percent": -26}, "structure": {"cell": {"a": 6.112}, "sites": [["V", "4a", 0, 0, 0], ["Mn", "8c", 0.25, 0.25, 0.25], ["As", "4b", 0.5, 0.5, 0.5]], "relaxed_in": "r²SCAN", "starting_structure": "a calculated one from the Alexandria database"}, "ground_state": {"method": "r²SCAN", "program": "dft", "energy_above_hull_meV_per_atom": 273, "magnetic_order": "ferrimagnetic"}, "notes_on_the_results": {"notes": ["The mean plasma frequency is 2.22 eV for the majority spin and 2.91 eV for the minority spin, which add in squares. In these sums the two spins have 0.13 and 0.75 states per eV and atom, with root-mean-square velocities of 4.52 and 2.47 × 10⁵ m/s. With one relaxation time, the current's spin polarisation is 26%, in favour of the minority spin."]}, "run_times": {"this_property": ["r²SCAN single point with band energies, 5 runs (4 atoms, 16×16×16 k-mesh, spin-polarised): from 13 s (bands at 56 k-points) to 38 s (bands at 120 k-points) on 4 vCPUs, summing to 1.9 min.", "BoltzTraP2, band interpolation and Boltzmann transport, 3 runs (4 atoms, 7 bands): from 8 s (56 irreducible k-points) to 11 s (286 irreducible k-points) on 4 vCPUs (AMD EPYC), summing to 28 s.", "Together these used 9.7 vCPU-minutes."]}}